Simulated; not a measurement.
{"formula": "CaCuSn", "space_group": "Imm2", "property": "Bader charges", "method": {"name": "r²SCAN, with Bader's analysis of the density", "program": "our DFT code", "known_error": "In our tests on over 100 crystals, our DFT code's and VASP's mean charges of an element differed by 0.01 e in the median, and by about 0.3 e at most, in perchlorates, where our DFT code's match a calculation with all the electrons."}, "notes": ["A Bader charge is not an oxidation state: in a salt it's usually smaller, and in an alloy it also counts how the atoms share the space.", "Our own script averages the atoms' charges, and gives any maximum of the density on a bond between two like atoms of a non-metal or metalloid to those atoms.", "Electrons between the atoms, as in an electride, count as an atom's unless the density has a maximum there.", "The values leave out spin–orbit coupling."], "values": {"mean_charges_e": {"Ca": 1.37, "Cu": -0.54, "Sn": -0.82}, "mean_basin_volumes_Å3": {"Ca": 14.3, "Cu": 20.7, "Sn": 31.5}}, "structure": {"cell": {"a": 4.574, "b": 22.106, "c": 7.88}, "sites": [["Ca", "2a", 0, 0, 0], ["Ca", "2b", 0, 0.5, 0.0847], ["Ca", "4d", 0, 0.165, 0.083], ["Ca", "4d", 0, 0.3306, 0.0032], ["Cu", "4d", 0, 0.0725, 0.3789], ["Cu", "4d", 0, 0.2301, 0.71], ["Cu", "4d", 0, 0.3958, 0.3775], ["Sn", "4d", 0, 0.0998, 0.7064], ["Sn", "4d", 0, 0.2667, 0.381], ["Sn", "4d", 0, 0.4323, 0.7079]], "relaxed_in": "r²SCAN", "starting_structure": "a calculated one from the Materials Project"}, "ground_state": {"method": "r²SCAN", "program": "our DFT code", "energy_above_hull_meV_per_atom": 4, "magnetic_order": "none"}, "run_times": {"this_property": ["Our DFT code, r²SCAN single point with Bader charges (18 atoms, 240 k-points): 46 s on 16 vCPUs (AMD EPYC)."]}}